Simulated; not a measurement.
{"material": "Cr(110) on TiC(001) (rock salt structure)", "family": "metal films on conducting carbides and nitrides", "design": {"metal": "Cr(110)", "substrate": "TiC(001)"}, "interface": "Cr(110) on TiC(001) (rock salt structure)", "metal_structure": "bcc", "model": "A clean film on a clean face, at 0 K. It is strained to a common cell with at least six of its atoms to a layer, and never to a smaller one or a multiple of that, even where the two lattices match, so it usually meets the face at many different sites. The work of adhesion is the work to part them, or twice the metal's surface energy if that is less. The contact angle follows from it by the Young–Dupré equation.", "method": "r²SCAN+rVV10 with PAW at 450 eV, in our DFT code. The learned potential PET-MAD searched for the face's reconstruction and the film's placing, and DFT relaxed the lowest that it found, with the ceramic's lower half held and the film's outer layers rigid. There is no dipole correction. Each material's crystal and surface energy, and an insulator's band edges, were calculated once beforehand, and aren't among this design's timed runs.", "check_against_measurements": {"summary": "The work of adhesion was compared with published wetting, mostly read at second hand (Samsonov 1980, Xiao 1996, Nicholas 1998, Frage 2002, and others). Nearly all is of liquid drops, whose works were divided by 0.78, the median ratio of the liquids' measured tensions to the calculated surface energies. Only six pairs on these crystals were scored, too few for a verdict. Changes between Ag, Cu, Co and Ni on TiN were 0.89 J/m² off, against 1.68 for predicting none. The one change of substrate was 2.7 J/m² off, against a single doubtful angle for Co on ZrN, so the least change is supported only for a change of metal. On TiN and TiC, Ag, Cu, Co and Sn came out 0.5 to 1.2 J/m² too high. Pairs that reacted in the laboratory or were disputed were left out, though some are allowed here, such as Co on TiC. The angle was not scored, and the height is unchecked. Those six are all on the rock salt structure. Two that were found later, Cu on Mo₂C and Ag on Ti₂SnC, were missed by 0.1 and 0.2 J/m². The second was calculated to wet fully, so its value is just twice silver's surface energy. The other structures are unchecked, as are films of Sb, Bi and compounds.", "properties": {"work of adhesion": {"bar": "missed, with an error in a change of 1.30 J/m² where at most 0.45 was allowed, on 4 independent changes where 8 were needed", "least_change_taken_as_resolved": "1.5 J/m²"}}}, "warnings": ["This method makes chromium far too magnetic, with 2.4 to 2.8 μB inside test films and a lattice constant of 2.945 Å in our DFT code, and 2.7 μB and 2.950 Å for the crystal in VASP, against a measured 0.62 μB and 2.884 Å (as quoted by Harris-Lee et al. 2021, arXiv:2103.02532). Held nonmagnetic, in cells of other strains, its surface energy was a quarter higher, and its work to part about 0.1 J/m² higher on three oxides and 1.0 higher on one nitride. So its values needn't be real chromium's.", "The pair was screened for reactions by a potential with no spin, which can miss this metal's."], "work_of_adhesion_J_per_m2": 3.47, "work_to_part_J_per_m2": 3.47, "work_to_part_before_sides_relax_J_per_m2": 4.67, "work_to_part_by_PET_MAD_J_per_m2": 4.26, "given_back_as_sides_relax_J_per_m2": {"film": 0.27, "ceramic": 0.93}, "contact_angle_degrees": 84, "metal_surface_energy_J_per_m2": 3.13, "ceramic_surface_energy_mean_of_both_faces_J_per_m2": 2.1, "first_layer_above_highest_ceramic_atom_angstrom": 1.61, "first_layer_to_nearest_ceramic_atom": {"Cr–C": {"least_angstrom": 2.07, "mean_angstrom": 2.17, "film_atoms": 14, "film_atoms_near_the_least": 14, "near_means_within_angstrom": 0.35}, "Cr–Ti": {"least_angstrom": 2.47, "mean_angstrom": 2.66, "film_atoms": 14, "film_atoms_near_the_least": 12, "near_means_within_angstrom": 0.35}}, "in_the_top_angstrom_of_a_cell_of_the_bare_face": "1 C and 1 Ti", "area_angstrom2": 84.0, "film_principal_strains": [0.0374, -0.0568], "angle_as_laid_between_film_shortest_in_plane_bond_and_face_shortest_repeat_degrees": 5.2, "k_mesh": [4, 2, 1], "structure_relaxed_by_PET_MAD": {"cell_angstrom": [[3.055, 6.111, 0.0], [-12.221, 3.055, 0.0], [0.0, 0.0, 25.604]], "elements": ["C", "C", "C", "C", "C", "C", "C", "C", "C", "Ti", "Ti", "Ti", "Ti", "Ti", "Ti", "Ti", "Ti", "Ti", "C", "C", "C", "C", "C", "C", "C", "C", "C", "Ti", "Ti", "Ti", "Ti", "Ti", "Ti", "Ti", "Ti", "Ti", "C", "C", "C", "C", "C", "C", "C", "C", "C", "Ti", "Ti", "Ti", "Ti", "Ti", "Ti", "Ti", "Ti", "Ti", "C", "C", "C", "C", "C", "C", "C", "C", "C", "Ti", "Ti", "Ti", "Ti", "Ti", "Ti", "Ti", "Ti", "Ti", "Cr", "Cr", "Cr", "Cr", "Cr", "Cr", "Cr", "Cr", "Cr", "Cr", "Cr", "Cr", "Cr", "Cr", "Cr", "Cr", "Cr", "Cr", "Cr", "Cr", "Cr", "Cr", "Cr", "Cr", "Cr", "Cr", "Cr", "Cr", "Cr", "Cr", "Cr", "Cr", "Cr", "Cr", "Cr", "Cr", "Cr", "Cr", "Cr", "Cr", "Cr", "Cr", "Cr", "Cr", "Cr", "Cr", "Cr", "Cr", "Cr", "Cr", "Cr", "Cr", "Cr", "Cr", "Cr", "Cr"], "positions_angstrom": [[-7.638, 4.582, 5.5], [-7.638, 7.637, 5.5], [-4.583, 4.582, 5.5], [-4.583, 7.637, 5.5], [-1.527, 4.582, 5.5], [-4.583, 1.527, 5.5], [-10.693, 4.582, 5.5], [1.528, 4.582, 5.5], [-1.527, 1.527, 5.5], [-9.166, 3.055, 5.599], [-9.166, 6.11, 5.599], [-6.11, 3.055, 5.599], [-6.11, 6.11, 5.599], [-3.055, 3.055, 5.599], [-3.055, 6.11, 5.599], [-9.166, 9.166, 5.599], [0.0, 3.055, 5.599], [0.0, 6.11, 5.599], [-9.166, 3.055, 7.687], [-9.166, 6.111, 7.687], [-6.111, 3.055, 7.687], [-6.111, 6.111, 7.687], [-3.055, 3.055, 7.687], [-3.055, 6.111, 7.687], [0.0, 0.0, 7.687], [0.0, 3.055, 7.687], [0.0, 6.111, 7.687], [-7.638, 4.583, 7.687], [-7.638, 7.638, 7.687], [-4.583, 4.583, 7.687], [-4.583, 7.638, 7.687], [-1.528, 4.583, 7.687], [-4.583, 1.528, 7.687], [-10.694, 4.583, 7.687], [1.528, 4.583, 7.687], [-1.528, 1.528, 7.687], [-7.637, 4.566, 9.844], [-7.649, 7.63, 9.817], [-4.575, 4.562, 9.893], [-4.566, 7.624, 9.851], [-1.533, 4.603, 9.891], [-4.583, 1.528, 9.882], [-10.681, 4.588, 9.818], [1.529, 4.598, 9.843], [-1.542, 1.54, 9.854], [-9.162, 3.054, 9.834], [-9.165, 6.112, 9.817], [-6.111, 3.039, 9.794], [-6.121, 6.092, 9.84], [-3.052, 3.066, 9.81], [-3.056, 6.105, 9.805], [-0.002, 0.006, 9.835], [0.013, 3.078, 9.841], [0.002, 6.133, 9.795], [-9.179, 3.018, 12.026], [-9.162, 6.113, 12.265], [-6.095, 2.992, 12.529], [-6.179, 6.103, 11.999], [-3.008, 3.04, 12.58], [-3.099, 6.137, 12.597], [0.019, 0.034, 12.04], [0.073, 3.068, 11.999], [-0.009, 6.187, 12.522], [-7.686, 4.586, 11.917], [-7.658, 7.664, 11.868], [-4.69, 4.589, 11.977], [-4.701, 7.6, 11.908], [-1.409, 4.584, 11.973], [-4.58, 1.533, 11.964], [-10.665, 4.562, 11.873], [1.579, 4.582, 11.913], [-1.402, 1.568, 11.912], [-13.839, 9.338, 14.098], [-9.086, 7.296, 14.096], [-11.584, 10.703, 14.11], [-4.103, 5.334, 14.232], [-6.328, 8.754, 13.994], [-11.91, 6.0, 13.976], [-6.692, 3.95, 14.219], [-14.238, 6.918, 14.223], [-9.238, 4.972, 14.11], [-11.633, 8.299, 14.215], [-4.489, 2.908, 14.096], [-6.417, 6.252, 13.977], [-8.928, 9.623, 14.009], [-3.693, 7.659, 14.112], [-12.777, 7.726, 16.118], [-7.958, 5.608, 16.029], [-10.162, 9.059, 16.031], [-15.387, 6.451, 16.133], [-5.314, 6.957, 16.062], [-10.599, 4.273, 16.004], [-2.688, 8.2, 16.108], [-2.936, 5.799, 16.133], [-10.363, 6.647, 16.029], [-12.579, 10.16, 16.108], [-5.545, 4.525, 16.122], [-7.722, 7.979, 16.002], [-13.012, 5.298, 16.059], [-5.101, 9.306, 16.033], [-13.855, 9.508, 18.021], [-9.054, 7.325, 18.021], [-11.236, 10.817, 18.021], [-4.253, 5.143, 18.021], [-6.435, 8.635, 18.021], [-11.673, 6.016, 18.021], [-6.872, 3.834, 18.021], [-14.074, 7.107, 18.021], [-9.272, 4.925, 18.021], [-11.455, 8.416, 18.021], [-4.471, 2.742, 18.021], [-6.653, 6.234, 18.021], [-8.836, 9.726, 18.021], [-4.035, 7.544, 18.021], [-12.764, 7.762, 20.104], [-7.963, 5.579, 20.104], [-10.145, 9.071, 20.104], [-15.383, 6.452, 20.104], [-5.344, 6.889, 20.104], [-10.582, 4.27, 20.104], [-2.725, 8.198, 20.104], [-2.943, 5.798, 20.104], [-10.363, 6.67, 20.104], [-12.546, 10.162, 20.104], [-5.562, 4.488, 20.104], [-7.745, 7.98, 20.104], [-12.982, 5.361, 20.104], [-5.126, 9.289, 20.104]]}, "structure_relaxed_by_DFT": {"cell_angstrom": [[3.055, 6.111, 0.0], [-12.221, 3.055, 0.0], [0.0, 0.0, 25.604]], "elements": ["C", "C", "C", "C", "C", "C", "C", "C", "C", "Ti", "Ti", "Ti", "Ti", "Ti", "Ti", "Ti", "Ti", "Ti", "C", "C", "C", "C", "C", "C", "C", "C", "C", "Ti", "Ti", "Ti", "Ti", "Ti", "Ti", "Ti", "Ti", "Ti", "C", "C", "C", "C", "C", "C", "C", "C", "C", "Ti", "Ti", "Ti", "Ti", "Ti", "Ti", "Ti", "Ti", "Ti", "C", "C", "C", "C", "C", "C", "C", "C", "C", "Ti", "Ti", "Ti", "Ti", "Ti", "Ti", "Ti", "Ti", "Ti", "Cr", "Cr", "Cr", "Cr", "Cr", "Cr", "Cr", "Cr", "Cr", "Cr", "Cr", "Cr", "Cr", "Cr", "Cr", "Cr", "Cr", "Cr", "Cr", "Cr", "Cr", "Cr", "Cr", "Cr", "Cr", "Cr", "Cr", "Cr", "Cr", "Cr", "Cr", "Cr", "Cr", "Cr", "Cr", "Cr", "Cr", "Cr", "Cr", "Cr", "Cr", "Cr", "Cr", "Cr", "Cr", "Cr", "Cr", "Cr", "Cr", "Cr", "Cr", "Cr", "Cr", "Cr", "Cr", "Cr"], "positions_angstrom": [[-7.638, 4.582, 5.5], [-7.638, 7.637, 5.5], [-4.583, 4.582, 5.5], [-4.583, 7.637, 5.5], [-1.527, 4.582, 5.5], [-4.583, 1.527, 5.5], [-10.693, 4.582, 5.5], [1.528, 4.582, 5.5], [-1.527, 1.527, 5.5], [-9.166, 3.055, 5.599], [-9.166, 6.11, 5.599], [-6.11, 3.055, 5.599], [-6.11, 6.11, 5.599], [-3.055, 3.055, 5.599], [-3.055, 6.11, 5.599], [-9.166, 9.166, 5.599], [0.0, 3.055, 5.599], [0.0, 6.11, 5.599], [-9.166, 3.055, 7.687], [-9.166, 6.111, 7.687], [-6.111, 3.055, 7.687], [-6.111, 6.111, 7.687], [-3.055, 3.055, 7.687], [-3.055, 6.111, 7.687], [0.0, 0.0, 7.687], [0.0, 3.055, 7.687], [0.0, 6.111, 7.687], [-7.638, 4.583, 7.687], [-7.638, 7.638, 7.687], [-4.583, 4.583, 7.687], [-4.583, 7.638, 7.687], [-1.528, 4.583, 7.687], [-4.583, 1.528, 7.687], [-10.694, 4.583, 7.687], [1.528, 4.583, 7.687], [-1.528, 1.528, 7.687], [-7.639, 4.566, 9.833], [-7.654, 7.628, 9.808], [-4.578, 4.563, 9.888], [-4.571, 7.627, 9.845], [-1.532, 4.604, 9.887], [-4.583, 1.528, 9.889], [-10.678, 4.594, 9.809], [1.529, 4.601, 9.832], [-1.538, 1.539, 9.845], [-9.166, 3.058, 9.806], [-9.166, 6.11, 9.777], [-6.112, 3.04, 9.777], [-6.123, 6.086, 9.823], [-3.058, 3.064, 9.801], [-3.052, 6.104, 9.799], [0.0, -0.001, 9.805], [0.013, 3.079, 9.822], [0.002, 6.127, 9.778], [-9.184, 3.026, 12.012], [-9.166, 6.112, 12.225], [-6.104, 2.984, 12.554], [-6.168, 6.095, 11.996], [-2.995, 3.028, 12.559], [-3.116, 6.143, 12.57], [0.017, 0.026, 12.021], [0.057, 3.073, 11.995], [-0.009, 6.191, 12.546], [-7.684, 4.589, 11.906], [-7.653, 7.656, 11.849], [-4.677, 4.586, 11.978], [-4.704, 7.601, 11.893], [-1.429, 4.582, 11.974], [-4.584, 1.53, 11.968], [-10.678, 4.566, 11.853], [1.572, 4.578, 11.902], [-1.409, 1.565, 11.893], [-13.84, 9.349, 14.164], [-9.129, 7.268, 14.167], [-11.561, 10.718, 14.161], [-4.115, 5.297, 14.332], [-6.313, 8.732, 14.068], [-11.882, 5.97, 14.044], [-6.76, 3.955, 14.308], [-14.231, 6.952, 14.326], [-9.204, 4.982, 14.173], [-11.572, 8.29, 14.306], [-4.495, 2.889, 14.162], [-6.454, 6.273, 14.046], [-8.962, 9.628, 14.078], [-3.717, 7.636, 14.16], [-12.795, 7.713, 16.314], [-7.944, 5.61, 16.277], [-10.183, 9.042, 16.258], [-15.408, 6.438, 16.339], [-5.314, 6.947, 16.266], [-10.608, 4.265, 16.214], [-2.693, 8.213, 16.295], [-2.928, 5.808, 16.34], [-10.391, 6.638, 16.277], [-12.586, 10.143, 16.295], [-5.54, 4.532, 16.316], [-7.725, 7.982, 16.214], [-13.022, 5.301, 16.264], [-5.095, 9.316, 16.258], [-13.859, 9.506, 18.378], [-9.058, 7.324, 18.378], [-11.24, 10.816, 18.378], [-4.257, 5.142, 18.378], [-6.439, 8.634, 18.378], [-11.677, 6.015, 18.378], [-6.875, 3.832, 18.378], [-14.077, 7.106, 18.378], [-9.276, 4.923, 18.378], [-11.458, 8.415, 18.378], [-4.475, 2.741, 18.378], [-6.657, 6.233, 18.378], [-8.84, 9.725, 18.378], [-4.038, 7.542, 18.378], [-12.768, 7.76, 20.461], [-7.967, 5.578, 20.461], [-10.149, 9.07, 20.461], [-15.387, 6.451, 20.461], [-5.348, 6.888, 20.461], [-10.585, 4.269, 20.461], [-2.729, 8.197, 20.461], [-2.947, 5.796, 20.461], [-10.367, 6.669, 20.461], [-12.55, 10.161, 20.461], [-5.566, 4.487, 20.461], [-7.748, 7.979, 20.461], [-12.986, 5.36, 20.461], [-5.13, 9.288, 20.461]]}, "notes_on_the_results": {"warnings": ["The ceramic's top, from which the height is taken, is at its highest C, and 0.53 Å above the bare face's. Of the atoms in its outer 1 Å, 5 of 9 C have risen by 0.19 to 0.53 Å. The rest have kept their heights within 0.1 Å."]}, "run_times": ["search of a film's placings with PET-MAD (128 atoms): 59 s on 16 vCPUs (Intel Xeon).", "r²SCAN+rVV10 relaxation of a slab in our DFT code (128 atoms): 429 s on 60 vCPUs (Intel Xeon).", "r²SCAN+rVV10 relaxation of a slab in our DFT code, 5 runs (56 to 72 atoms): 47 to 470 s each on 16 vCPUs (AMD EPYC, Intel Xeon)."]}